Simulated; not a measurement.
{"formula": "Bi2MgSnO6", "space_group": "R3", "property": "large polarons", "method": {"name": "r²SCAN, by Fröhlich's model and Feynman's solution of it, from the band masses, the Born charges and the vibrations at Γ", "program": "dft", "known_error": "In our tests on six simple semiconductors and halides, the electrons' coupling lay within 20% of the value that follows from measurements in five (listed by Devreese, arXiv:cond-mat/0004497) and was half of it in CuCl (whose measured phonon we took from memory), and holes, edges of d or f bands and compounds of Pb, Bi or Po weren't tested."}, "notes": ["Spin–orbit coupling is left out. Where an edge is made of the levels of Bi or Sn, other than s levels, it can change that carrier's mass severalfold, and the other values change with the mass.", "Masses are in electron masses, at the polar phonons' energy from each band edge, and α is the Fröhlich coupling. The model leaves out short-range forces, which can trap a carrier whatever its α.", "Here k is in the reciprocal vectors of the cell that is given.", "The remaining notes are on the crystal's structure and ground state.", "With spin–orbit coupling a gap in r²SCAN is usually too narrow, so it needn't be nearer the real one than the gap without."], "caution": "Some of these results are doubtful; see the notes after them.", "values": {"electron_frohlich_coupling": 2.34, "electron_polaron_binding_meV": 134, "electron_polaron_mass_m_e": 1.2, "hole_frohlich_coupling": 5.11, "hole_polaron_binding_meV": 305, "hole_polaron_mass_m_e": null, "mean_longitudinal_polar_phonon_meV": 55}, "structure": {"cell": {"a": 5.7, "c": 14.234}, "sites": [["Bi", "3a", 0, 0, 0], ["Bi", "3a", 0, 0, 0.5003], ["Mg", "3a", 0, 0, 0.2188], ["Sn", "3a", 0, 0, 0.7154], ["O", "9b", 0.1027, 0.3617, 0.2823], ["O", "9b", 0.1046, 0.7502, 0.7821]], "relaxed_in": "r²SCAN", "starting_structure": "a calculated one, made by putting other elements into a structure from the Materials Project or the Crystallography Open Database and relaxing it with the learned potential PET-OMat"}, "ground_state": {"method": "r²SCAN", "program": "dft", "energy_above_hull_meV_per_atom": 31, "magnetic_order": "none"}, "notes_on_the_results": {"notes": ["ε∞ is 5.12 and ε₀ is 34.4, and 1/ε∞ − 1/ε₀, as a mean over directions, is 0.166. The longitudinal polar modes that screen most lie between 23 and 77 meV. One mean stands for them only roughly.", "Electrons, at the zone-boundary point k = (0, 0.5, 1): the conductivity mass is 0.74, and α uses ⟨√m⟩² = 0.77. Summed over the polar modes, α is 2.34, and with a mean phonon of 55 meV the length √(ħ/2mω) is 9.5 Å. The polaron is bound by 134 meV, and its mass is 1.2.", "Holes, at a point near k = (0.05, 0.16, 1.5): the conductivity mass is 3.1, and α uses ⟨√m⟩² = 3.6. Summed over the polar modes, α is 5.11, and with a mean phonon of 55 meV the length √(ħ/2mω) is 4.3 Å. The polaron is bound by 305 meV, and its mass is 21. With the band's anisotropy, the coupling is taken to add to the polaron's mass as α = 5.95 would in a round band. By direction and band, the masses run from about 1.9 to 7.6 or more, so one mass stands for them only roughly. The polaron's mass counts as no value, since at so strong a coupling it rises steeply with any error in α, and the carrier may trap itself.", "The remaining notes are on the crystal's structure and ground state.", "Without spin–orbit coupling, a wide gap in r²SCAN of an oxide of Bi is typically within about 10% of the measured edge of absorption."]}, "run_times": {"this_property": ["r²SCAN DFPT Γ-point phonons, permittivity and Born charges with their ground state (10 atoms, 4×4×4 k-mesh, further k-points of its own for the field's response): 15 s on 16 vCPUs (AMD EPYC).", "r²SCAN single point with band energies, 2 runs (10 atoms, 4×4×4 k-mesh): 13 s (bands at 189 k-points) and 14 s (bands at 393 k-points) on 16 vCPUs (AMD EPYC).", "r²SCAN single point with band energies (10 atoms, 4×4×4 k-mesh, bands at 1 k-point): 4 s on 4 vCPUs (AMD EPYC).", "Together these used 11 vCPU-minutes."]}}